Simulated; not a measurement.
{"formula": "EuNi2GeSi", "space_group": "I4mm", "property": "relaxed structure and formation energy", "method": {"name": "r²SCAN", "program": "dft", "known_error": "On alloys and other crystals with few anions or none in our tests, it missed measured formation enthalpies by 0.05 eV per atom and volumes by 1.5% on average. Its competing phases and elements may have used any of our builds. Put on one zero, their energies agreed within 0.13 meV per atom in nine of ten, but about one magnetic run in fifty ended in another state."}, "notes": ["A learned potential took the relaxation's first steps, and DFT finished it. No distortion of lower symmetry was looked for, except any that an order of spins or orbitals brings, so the crystal may be unstable against one.", "The hull is built from a list of measured and predicted phases of these elements, in the same method. Most of those were relaxed by a learned potential and then loosely by DFT, which in a few left the potential's cell as it was.", "In our tests the cohesive energies of 22 transition metals missed by 0.4 eV per atom on average, and a compound carries its elements' errors in proportion.", "The states at the Fermi level are averaged over about 0.1 eV.", "Our list of phases has no other structure of this formula, so none was compared.", "The relaxed crystal is itself among the listed phases, one from the Materials Project.", "r²SCAN puts Eu's filled 4f levels too high, which narrows the gap of a compound of divalent Eu or closes it, and its volume can be 5% too small. It also binds trivalent Eu too weakly, by about 0.6 eV for each Eu atom beyond its usual error, in our test against measurement.", "r²SCAN can choose the wrong magnetic order in a metal."], "values": {"formation_energy_eV_per_atom": -0.643, "energy_above_hull_meV_per_atom": 22, "cohesive_energy_eV_per_atom": 4.65, "band_gap_eV": 0.0, "states_at_fermi_level_per_eV_per_atom": 0.89, "unenhanced_sommerfeld_coefficient_mJ_per_K2_per_mol_of_atoms": 2.1, "density_g_per_cm3": 7.59, "volume_Å3_per_atom": 16.19, "magnetic_order": "antiferromagnetic", "kind_of_order_is_decided_in_this_method": true, "net_moment_μB_per_formula_unit": 0.0, "dimensions_of_bonding": 3, "is_polar": true, "nearest_neighbours_Å": {"Ni–Si": 2.29, "Ni–Ge": 2.37, "Eu–Ge": 3.14}, "neighbours": {"Eu": "4 Ge at 3.14 Å, 8 Ni (4 at 3.15 and 4 at 3.23 Å) and 4 Si at 3.16 Å [1 more Si at 3.59 Å]", "Ni": "2 Si at 2.29 Å, 2 Ge at 2.37 Å, 4 Ni at 2.86 Å and 4 Eu (2 at 3.15 and 2 at 3.23 Å)", "Ge": "4 Ni at 2.37 Å, 1 Si at 2.63 Å and 4 Eu at 3.14 Å [1 more Eu at 3.65 Å]", "Si": "4 Ni at 2.29 Å, 1 Ge at 2.63 Å and 4 Eu at 3.16 Å [1 more Eu at 3.59 Å]"}, "lowest_mixture_of_other_formulas": [{"formula": "EuNi5Si3", "space_group": "Cmcm", "share_of_atoms": 0.6, "formation_energy_eV_per_atom": -0.637, "structure_is_by_analogy": true}, {"formula": "EuNiGe2", "space_group": "Cmcm", "share_of_atoms": 0.267, "formation_energy_eV_per_atom": -0.658, "structure_is_from": "the Materials Project"}, {"formula": "EuGe", "space_group": "Cmcm", "share_of_atoms": 0.133, "formation_energy_eV_per_atom": -0.809, "structure_is_from": "the Materials Project"}], "energy_above_that_mixture_meV_per_atom": 22}, "structure": {"cell": {"a": 4.05, "c": 9.871}, "sites": [["Eu", "2a", 0, 0, 0], ["Ni", "4b", 0, 0.5, 0.2451], ["Ge", "2a", 0, 0, 0.3694], ["Si", "2a", 0, 0, 0.6363]], "relaxed_in": "r²SCAN", "before_relaxation": {"source": "a calculated one from the Materials Project", "space_group": "I4mm", "cell": {"a": 4.078, "c": 9.944}, "sites": [["Eu", "2a", 0, 0, 0], ["Ni", "4b", 0, 0.5, 0.2444], ["Ge", "2a", 0, 0, 0.3706], ["Si", "2a", 0, 0, 0.6354]]}}, "notes_on_the_results": {"notes": ["The formation energy is relative to distorted bcc Eu (antiferromagnetic in r²SCAN), ferromagnetic fcc Ni, diamond Ge and diamond Si."]}, "run_times": {"relaxation_and_ground_state": ["The learned potential PET-OMat, first guess at the structure, which DFT may not use (5 atoms): 8 s on 4 vCPUs (Intel Xeon).", "r²SCAN single point, 7 runs (spin-polarised): from 10 s (5 atoms, 128 k-points) to 88 s (5 atoms, 1,152 k-points) on 4 vCPUs (Intel Xeon), summing to 4.4 min.", "r²SCAN single point, 2 runs (10 atoms, spin-polarised): 19 s (288 k-points, light settings) and 40 s (576 k-points) on 16 vCPUs (Intel Xeon).", "r²SCAN relaxation (5 atoms, 512 k-points, spin-polarised, 5 steps): 35 s on 4 vCPUs (Intel Xeon).", "r²SCAN relaxation (10 atoms, 576 k-points, spin-polarised, 4 steps): 81 s on 16 vCPUs (Intel Xeon).", "r²SCAN single point with band energies (10 atoms, 576 k-points, bands at 240 k-points, spin-polarised): 53 s on 16 vCPUs (Intel Xeon).", "Together these used 72 vCPU-minutes."]}}